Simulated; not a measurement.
{"film": "amorphous In–Zn oxide (In:Zn = 1:2)", "defect": "an oxygen vacancy", "method": "Plane-wave PAW DFT in VASP 6.6.1, with the potentials In_d, Ga_d_GW, Zn, O and H, at 450 eV, in a periodic amorphous cell of about 72 metal atoms, made self-consistent at the one k-point (¼, ¼, ¼). Each run begins with a rough one in PBEsol, which in a charged cell gives a BRMIX warning, as it starts from neutral atoms. Every run is a single point at a structure that r²SCAN relaxed in our DFT code, in a cell that a learned potential had quenched. A defect's structure is a minimum from a search about one site. It needn't be the lowest there, nor its charge the stable one. The cell has one defect for about 100 O, and a uniform background cancels any charge. Its O are matched to the perfect film's by the least movement, which also names any vacant site, and a distance from the defect is from the nearest of that site and its H. r²SCAN and LAK are meta-GGAs, and HSE06 is a screened hybrid. A shift is a core electron's binding energy, as XPS sees it, less its element's mean in the perfect cell. An initial-state shift has no hole, and is that of the depth of r²SCAN's 1s level, for the metals too. A shift with the hole comes from the cost in total energy of taking an electron from one atom's O 1s, In 3d, Ga 2p or Zn 2p shell and out of the cell, while the valence electrons relax, without spin, and the atoms and the other core electrons are held. That cost less the 1s level's depth is set against its mean over eight O, or two atoms of that metal, drawn at random from the perfect cell, and the difference is added to the initial-state shift. A defect's cell is aligned with the perfect one on the levels of the half of the atoms that lie furthest from the defect. The atoms described are any hydroxyl's O, the nearest metal to any H on metal and, where electrons are trapped, the nearby metal or pair of metals whose spheres gain most s electrons in r²SCAN. Beside an H, those must also match the metals that hold the electrons in our DFT code. If that leaves no O or no metal, the most changed one is added, which is that within 4 Å whose 1s level the defect moves most, up or down. In, Ga and Zn count as bonded to O within 2.65, 2.35 and 2.5 Å, and to H within 2.45, 2.2 and 2.25, and H to O within 1.3.", "film's_making": "The film is modelled by 7 cubic, periodic and stoichiometric cells of 156 atoms, with no surface and no hydrogen of their own. A learned potential cooled each from a melt, at 10 K/ps from 1,900 to 700 K, at no pressure. 1 more of this film's cells was dropped for beginning to crystallise. r²SCAN relaxed the cells to zero pressure, though a cube keeps a shear stress of about 1 GPa, and aged them: it put a vacancy (neutral, and +2) or a proton at each O, or a hydride beside each metal atom, relaxed, undid that and relaxed again, and kept any form that was over 0.04 eV lower with no O–O or metal–metal bond. A wider search can still find lower ones. A sputtered or ALD film isn't made so, and its structure may differ.", "known_errors": "An initial-state shift can have the wrong sign beside a defect: in our first 450 or so defects, r²SCAN's hole added 0.4 to 1.0 eV at a hydroxyl, and took 0.3 to 1.0 eV from a metal with trapped electrons, 0.2 ± 0.1 from a hydride's metal and 0.1 ± 0.2 from an O beside a vacancy. Beside a charged defect that was alone, with no free carriers, the shifts would be roughly 0.2 eV higher for each positive charge and lower for each negative one, which can be 100% of them, and that isn't added. The few drawn atoms leave the zero of the shifts with a hole unsure by about 0.04 eV, or 8% of a shift of 0.5 eV. In five defects' cells, a cutoff of 600 eV or four k-points moved r²SCAN's shifts by at most 0.01 eV, or 2% of their mean size. Between gases, such shifts were within about 5% of those of PySCF with all electrons, though each metal had only two or three gases. No larger cell was tried, and no second code has repeated a film.", "lab_check": "Against hydroxyls' measured O 1s shifts in eight crystalline hydroxides and oxyhydroxides, r²SCAN's were 14% (0.16 eV) off on average, mostly too small, which passes our bar of 25%. LAK's and HSE06's were 12% off. In amorphous InGaZnO₄, ZnGa₂O₄ and ZnAl₂O₄, seven separations of O 1s from a metal's line, less the same in that metal's own oxide, were 92% (0.23 eV) off in r²SCAN, which misses that bar, though the sources themselves scatter by 0.1 to 0.3 eV. The shifts of metal–metal bonds in GaSe and InSe had the right sign and were 33% too small, but are too few for a test. No shift at a vacancy or a hydride was checked.", "series": "XPS shifts: oxygen vacancies in amorphous In–Zn oxide (In:Zn = 1:2)", "cell": {"name": "cell 5, site 81", "atoms_with_no_defect": "In24 Zn48 O84", "side_Å": 12.48, "film's_density_g/cm³": 6.17}, "charge": "+2", "metals_about_the_vacant_site_in_the_perfect_film": "In3Zn", "atoms_within_4_Å_of_the_defect_or_described_below,_by_their_numbers_in_this_cell,_xyz_in_Å": "the vacant site: 0.00 0.00 0.00; In 7: 2.15 -0.13 -0.42; Zn 65: -1.71 1.22 0.70; O 129: 1.61 -0.98 1.54; In 21: -0.46 -1.66 1.75; O 145: 1.29 1.24 -1.81; In 17: -0.70 0.59 -2.38; O 149: -2.37 0.45 -0.95; O 118: -1.55 0.12 2.24; O 136: 1.71 -1.95 -1.28; O 114: -0.76 2.80 0.17; O 79: -0.93 -1.50 -2.45; O 93: 2.46 1.62 0.73; Zn 48: -2.50 -1.53 -1.26; Zn 28: 1.94 0.78 2.45; O 100: -2.32 -2.22 0.52; In 4: 1.32 3.14 -0.64; O 102: 0.19 -3.44 0.93; Zn 30: 0.34 -2.98 -2.16; Zn 58: 0.01 3.24 2.03; O 101: 0.70 1.90 3.32; O 138: -1.05 2.59 -2.75", "about_this_form": ["The film doesn't go back once this defect is undone, so its changes include a lasting rearrangement."], "atoms": [{"line": "O 1s of atom 149", "is": "the most changed O within 4 Å", "neighbours_(and_how_many_O_each_metal_has)": "Zn at 1.93 Å (3 O), Zn at 2.01 Å (4 O), In at 2.18 Å (6 O), In at 2.20 Å (5 O)", "from_the_defect_Å": 2.59, "in_the_perfect_film": "Zn at 1.97 Å (4 O), Zn at 1.98 Å (4 O), In at 2.10 Å (6 O), In at 2.27 Å (6 O)", "moved_from_there_Å": 0.17, "initial-state_shift_in_r²SCAN_eV": 0.29, "of_which_the_change_from_the_perfect_film_eV": 0.58, "shift_with_the_hole_eV": {"r²SCAN": 0.31, "LAK": 0.31, "HSE06": 0.34}}, {"line": "Zn 2p of atom 65", "is": "the most changed metal within 4 Å", "neighbours": "O at 1.90, 1.91 and 1.93 Å; nearest metal Zn at 2.97 Å", "from_the_defect_Å": 2.21, "in_the_perfect_film": "O at 1.96, 1.96, 1.98 and 1.99 Å; nearest metal Zn at 2.88 Å", "moved_from_there_Å": 0.25, "initial-state_shift_in_r²SCAN_eV": 0.91, "of_which_the_change_from_the_perfect_film_eV": 1.01, "shift_with_the_hole_eV": {"r²SCAN": 0.68, "LAK": 0.7, "HSE06": 0.71}}], "other_atoms_within_4_Å": {"columns": "the atom (and its neighbours), its distance from the defect in Å, its initial-state shift in r²SCAN, and the change in that from the perfect film, in eV", "rows": ["In 7 (5 O, was 6 O) 2.19 0.36 0.50", "O 129 (In2Zn2) 2.43 0.54 0.51", "In 21 (5 O) 2.45 0.40 0.34", "O 145 (In4) 2.54 0.36 0.41", "In 17 (5 O, was 6 O) 2.55 -0.05 0.14", "O 118 (InZn3, was Zn4) 2.73 0.65 0.43", "O 136 (In3Zn) 2.89 -0.13 0.20", "O 114 (InZn3) 2.91 0.23 0.40", "O 79 (In2Zn2) 3.02 -0.30 0.27", "O 93 (In3Zn) 3.03 0.46 0.14", "Zn 48 (4 O) 3.19 -0.03 0.29", "Zn 28 (4 O) 3.22 0.07 -0.05", "O 100 (In2Zn2) 3.25 0.06 0.12", "In 4 (6 O) 3.47 -0.06 0.08", "O 102 (In3) 3.57 -0.14 0.12", "Zn 30 (5 O) 3.70 -0.12 0.06", "Zn 58 (4 O) 3.83 -0.02 0.00", "O 101 (InZn3) 3.88 0.31 0.05", "O 138 (In2Zn) 3.92 -0.89 0.17"]}, "initial-state_shifts_in_r²SCAN_of_the_cell's_83_O": {"mean_change_from_the_perfect_film_of_the_12_within_4_Å_eV": 0.28, "greatest_eV": {"here": 0.72, "at_the_same_sites_in_the_perfect_film": 0.74}, "number_over_+0.8_eV": {"here": 0, "at_the_same_sites_in_the_perfect_film": 0}}, "rough_addition_to_the_shifts_beside_the_defect_if_it_were_alone,_with_no_background_or_free_carriers,_as_a_point_charge_in_the_film's_calculated_static_permittivity_eV": 0.38, "mean_seconds_for_one_hole_on_16_vCPUs,_with_the_last_two_starting_from_r²SCAN's_orbitals": {"the start in PBEsol": 186, "r²SCAN": 382, "LAK": 346, "HSE06": 1792}, "run_times": ["r²SCAN ground state, with core levels and field gradients, in VASP, 2 runs (155 to 156 atoms): 555 to 573 s each on 16 vCPUs (AMD EPYC).", "single points with a core hole in r²SCAN, then LAK, then HSE06, in VASP, 2 runs (155 atoms): 2,393 to 3,021 s each on 16 vCPUs (AMD EPYC, Intel Xeon).", "LAK ground state, with core levels and field gradients, in VASP (155 atoms): 753 s on 16 vCPUs (AMD EPYC).", "HSE06 ground state, with core levels and field gradients, in VASP (155 atoms): 3,024 s on 16 vCPUs (AMD EPYC)."]}